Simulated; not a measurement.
{"formula": "GaSiTe3", "space_group": "P-31m", "property": "orbital make-up of the electronic states", "method": {"name": "r²SCAN+rVV10, with Löwdin's projections of the states", "program": "our DFT code", "known_error": "In our tests on 61 crystals, our DFT code and VASP agreed within 0.05 eV on a centre and 1 point on a share nine times in ten, but another choice of orbitals often changes a share by 10 to 60% of itself, and typically moves a centre by 0.1 eV, or by 0.3 for an early metal's d and 0.7 for a metal's p."}, "notes": ["Our DFT code projects the states on free atoms' orbitals, made orthogonal by Löwdin's method, and our own script averages over energy, so counts and shares are approximate.", "A shell's centre is the mean energy of the middle 80% of its filled states, over all its element's atoms, and its marks are the means around their 10% and 90% points. Its count includes its share of the bonds, so a formally empty shell has one too.", "Energies are from the valence-band top, and states are counted down to −17 eV. A shell may have gaps between its marks, so its centre is a mean and needn't be a level. Weight in a distant band can pull a mark far out, and the centre too.", "The shares of the highest filled and the lowest empty state are means over any states that are degenerate with them. Those within 0.3 eV can differ, since a flatter band nearby can outweigh that state.", "The rest of the states lies in shells that aren't named, such as most elements' outer s, or in no orbital, as between the atoms.", "These states are calculated without spin–orbit coupling, which would split Te 5p, and could mix or swap the make-up of the band edges.", "The remaining notes are on the crystal's structure and ground state.", "The ground state's two gaps alone don't show whether spin–orbit coupling has inverted the bands.", "With spin–orbit coupling a gap in r²SCAN+rVV10 is usually too narrow, unless the bands are inverted, so it needn't be nearer the real one than the gap without."], "caution": "The crystal's structure or ground state is in some doubt; see the notes after the results.", "values": {"filled_shells": {"Ga 4s": {"electrons_per_atom": 1.2, "centre_eV": -6.36, "lower_mark_eV": -11.1, "upper_mark_eV": -3.3}, "Ga 4p": {"electrons_per_atom": 1.9, "centre_eV": null, "lower_mark_eV": null, "upper_mark_eV": -1.4}, "Si 3p": {"electrons_per_atom": 2.6, "centre_eV": null, "lower_mark_eV": null, "upper_mark_eV": -1.6}, "Te 5s": {"electrons_per_atom": 1.8, "centre_eV": -10.78, "lower_mark_eV": -12.4, "upper_mark_eV": -5.2}, "Te 5p": {"electrons_per_atom": 4.2, "centre_eV": -2.42, "lower_mark_eV": -5.7, "upper_mark_eV": -0.5}}, "shares_within_0.3_eV_of_the_valence_band_top_percent": {"Te 5p": 92, "Si 3p": 3, "Ga 4p": 1, "Te 5s": 1, "Ga 4s": 1, "the rest": 3}, "shares_within_0.3_eV_of_the_conduction_band_bottom_percent": {"Te 5p": 51, "Ga 4s": 36, "Si 3p": 5, "Ga 4p": 2, "Te 5s": 1, "the rest": 6}, "shares_of_the_highest_filled_state_percent": {"Te 5p": 98, "the rest": 1}, "shares_of_the_lowest_empty_state_percent": {"Te 5p": 45, "Ga 4s": 39, "Si 3p": 7, "Te 5s": 2, "Ga 4p": 1, "the rest": 6}}, "structure": {"cell": {"a": 6.887, "c": 7.111}, "sites": [["Ga", "2c", "1/3", "2/3", 0], ["Si", "2e", 0, 0, 0.1615], ["Te", "6k", 0.3515, 0, 0.2524]], "relaxed_in": "r²SCAN+rVV10", "starting_structure": "a calculated one from the Alexandria database"}, "ground_state": {"method": "r²SCAN+rVV10", "program": "our DFT code", "energy_above_hull_meV_per_atom": 51, "magnetic_order": "none"}, "notes_on_the_results": {"notes": ["Part of Ga 4p lies far down, among the s bands, which pull its lower mark down to −11.7 eV, and can pull its centre too, which comes out at −4.73 eV, so neither is given as a value.", "Part of Si 3p lies far down, among the s bands, which pull its lower mark down to −11.2 eV, and can pull its centre too, which comes out at −4.60 eV, so neither is given as a value.", "The remaining notes are on the crystal's structure and ground state.", "In r²SCAN+rVV10, a gap as narrow as this crystal's is often half the real one, or less."]}, "run_times": {"this_property": ["Our DFT code, r²SCAN+rVV10 single point with density of states (10 atoms, 100 k-points, 800-point k-mesh for the density of states): 17 s on 16 vCPUs (AMD EPYC)."]}}